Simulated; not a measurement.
{"material": "amorphous Sb₅₀S₂₇Te₂₃", "family": "infrared chalcogenide glasses", "design": {"base": "Sb", "second": "Te", "second_percent": 23, "third": "S", "third_percent": 27, "fourth": null, "fourth_percent": 0}, "nominal_atomic_percent": {"S": 27.0, "Sb": 50.0, "Te": 23.0}, "method": "One cell of this glass, which learned potentials quenched from the melt and DFT then relaxed. One cell's values scatter about the glass's. The melts were cooled under a load, which was chosen to bring six trial glasses near their measured densities. So fast a quench leaves more disorder than a real glass has, and the composition may really crystallise or unmix. VASP then calculated the cells in r²SCAN+rVV10 at one k-point, without spin. A cell counts as relaxed if no force is over 0.15 eV/Å. A learned potential proposes how the ions follow a strain or a field, and directions in which it slides are pinned. That can leave one cell's modulus a fifth too high. The moduli are Voigt's averages, an upper bound. Neighbours are counted within 0.4 Å of the sum of their covalent radii but not across four-membered rings, and their means are over the atoms. The mean bond length averages each kind of bond's median. The formation energy is from the elements' crystals and molecules, whose runs had their own cutoff and k-meshes, with no correction. The electrons' responses are plain r²SCAN's. The spectrum is of independent electrons on a finer mesh, with the empty bands raised by HSE06's shift. Tauc's line is fitted where α is 100,000 to 400,000 per cm. The index is at 1550 nm, from that spectrum alone. The index leaves out the defects' absorption, below the Tauc gap or under 0.25 eV in r²SCAN. A nearly gapless cell's index can be a fifth from the others'.", "check_against_measurements": {"summary": "Against measurements on chalcogenide films and glasses, this method's mean error, and its root-mean-square error in a change, were: density 3% low and 4% (32 cases, and 1 with no value); Young's modulus 14% low and 20% (32 cases); index 7% high and 11% (18 cases); dielectric constant κ 4% high and 24% (8 cases, and 2 with no value); Tauc gap 22% low and 29% (27 cases). Over amorphous materials of all sorts, they were 1% high and 2% for 50 bond lengths, and 1% high and 13% for 53 coordination numbers. Between like materials the Tauc gap did no better than predicting no change. There were too few cases to judge dielectric constant κ. No formation energy or thermal conductivity was compared.", "properties": {"density": {"bar": "met", "least_change_taken_as_resolved": "10%"}, "Young's modulus": {"bar": "missed, with an error in a change of 20%, against a bar of 13% and 44% for predicting no change", "least_change_taken_as_resolved": "22%"}, "refractive index": {"bar": "missed, with an error in a change of 11%, against a bar of 3.5% and 22% for predicting no change", "least_change_taken_as_resolved": "13%"}, "mean bond length": {"bar": "missed, with an error in a change of 2.7% among films, against a bar of 2% and 22% for predicting no change", "least_change_taken_as_resolved": "4%"}, "mean coordination number": {"bar": "missed, with an error in a change of 13% (15% among films), against a bar of 10% and 69% for predicting no change", "least_change_taken_as_resolved": "17%"}}, "failed": {"Tauc gap, between like materials": "an error in a change of 29%, against a bar of 9% and 24% for predicting no change"}}, "atoms_in_the_cell": {"S": 27, "Sb": 50, "Te": 23}, "density_g_per_cm3": 5.229, "youngs_modulus_gpa": 23.967, "mean_coordination": 2.64, "mean_bond_length_angstrom": 2.739, "formation_energy_ev_per_atom": -0.058, "bulk_modulus_gpa": 18.776, "shear_modulus_gpa": 9.309, "failures": [], "structure_from_the_learned_potential": {"cubic_cell_side_angstrom": 14.521, "positions_angstrom": {"S": [[12.624, 13.087, 7.425], [9.822, 0.389, 9.037], [9.612, 13.927, 12.614], [10.985, 2.203, 14.142], [4.174, 7.003, 12.657], [3.553, 10.738, 9.194], [6.857, 13.614, 0.852], [7.681, 6.028, 8.288], [5.589, 13.415, 8.259], [5.775, 3.735, 9.802], [0.746, 11.74, 11.411], [14.087, 6.408, 4.077], [2.584, 9.476, 0.232], [10.051, 11.218, 0.619], [8.664, 4.316, 1.4], [4.086, 13.723, 3.472], [1.96, 2.661, 12.709], [13.358, 10.626, 13.958], [9.672, 5.201, 12.424], [1.64, 13.697, 8.568], [6.416, 1.968, 2.832], [11.88, 2.22, 6.885], [9.543, 9.686, 8.037], [10.062, 10.189, 11.648], [14.192, 7.396, 0.915], [12.709, 10.313, 9.317], [5.787, 7.225, 5.129]], "Sb": [[9.783, 13.02, 2.241], [0.404, 11.289, 5.53], [7.846, 8.447, 5.827], [13.807, 0.63, 7.847], [3.951, 9.474, 12.68], [10.926, 11.868, 10.056], [1.614, 4.863, 11.545], [8.353, 8.439, 2.877], [12.765, 13.374, 4.759], [12.322, 8.019, 4.542], [9.69, 1.778, 12.03], [1.475, 14.105, 11.655], [11.986, 13.171, 12.418], [6.465, 10.37, 13.887], [5.983, 14.495, 10.418], [3.487, 6.249, 8.795], [3.517, 12.083, 1.653], [9.265, 13.763, 6.932], [7.739, 11.658, 8.252], [4.618, 14.406, 0.029], [7.105, 5.865, 3.444], [0.441, 3.508, 9.276], [5.364, 6.536, 1.255], [10.821, 1.125, 4.96], [9.033, 8.507, 10.121], [5.575, 4.775, 7.418], [8.281, 1.849, 1.15], [6.514, 14.051, 3.307], [4.27, 8.902, 7.713], [12.724, 8.533, 10.99], [3.938, 2.056, 9.829], [5.804, 6.679, 10.828], [12.286, 4.168, 10.182], [0.532, 3.65, 1.842], [0.428, 8.801, 13.649], [12.293, 10.727, 1.672], [1.352, 5.08, 7.092], [3.185, 2.66, 2.39], [7.346, 5.712, 13.203], [14.424, 7.543, 7.389], [2.982, 7.054, 2.722], [1.692, 5.852, 0.47], [7.868, 1.964, 9.163], [14.388, 2.211, 13.924], [10.768, 4.614, 0.088], [9.32, 4.193, 7.915], [1.119, 11.194, 9.029], [13.059, 4.398, 5.32], [6.747, 0.833, 6.665], [2.421, 13.422, 6.196]], "Te": [[8.36, 8.248, 13.88], [7.053, 2.166, 13.088], [3.712, 2.141, 7.069], [6.518, 10.954, 5.812], [0.997, 11.023, 2.845], [4.278, 12.841, 12.245], [0.638, 0.791, 5.069], [0.867, 8.066, 10.027], [13.422, 5.178, 12.579], [10.388, 11.515, 4.558], [11.01, 7.783, 2.023], [8.287, 3.185, 5.471], [5.702, 10.222, 2.119], [12.292, 2.786, 3.089], [13.19, 0.754, 10.923], [11.731, 6.71, 9.022], [6.393, 9.512, 10.369], [1.014, 14.123, 14.454], [10.625, 5.932, 5.45], [12.5, 13.738, 1.735], [3.4, 4.704, 4.27], [2.099, 8.791, 5.907], [4.44, 4.045, 0.272]]}}, "structure_relaxed_by_dft": {"cubic_cell_side_angstrom": 14.644, "positions_angstrom": {"S": [[12.835, 13.293, 7.56], [9.883, 0.479, 9.069], [9.742, 14.007, 12.754], [11.048, 2.216, 14.195], [4.243, 7.085, 12.843], [3.501, 10.904, 9.415], [6.535, 13.551, 0.857], [7.64, 5.95, 8.486], [5.563, 13.526, 8.025], [5.614, 3.684, 9.97], [0.578, 11.985, 11.449], [14.262, 6.457, 4.005], [2.81, 9.581, 0.457], [10.363, 11.217, 0.566], [8.603, 4.349, 1.263], [4.303, 13.902, 3.787], [1.946, 2.902, 12.734], [13.757, 10.91, 14.13], [9.686, 5.066, 12.382], [1.659, 13.97, 8.693], [6.49, 2.01, 2.732], [11.954, 2.259, 6.774], [9.554, 9.784, 8.17], [10.193, 10.334, 11.698], [14.315, 7.562, 0.753], [12.819, 10.447, 9.35], [5.823, 7.095, 5.425]], "Sb": [[9.872, 12.933, 2.232], [0.612, 11.496, 5.595], [7.99, 8.313, 5.877], [13.89, 0.815, 7.804], [4.202, 9.587, 12.997], [10.979, 11.985, 10.02], [1.546, 5.161, 11.606], [8.432, 7.814, 2.975], [12.815, 13.435, 4.88], [12.491, 8.057, 4.489], [9.792, 1.716, 12.075], [1.47, 14.28, 11.78], [12.107, 13.288, 12.391], [6.872, 10.281, 14.092], [5.932, 14.365, 10.292], [3.45, 6.334, 8.869], [3.866, 12.041, 2.137], [9.417, 13.804, 7.008], [7.795, 11.683, 8.284], [4.132, 14.326, 0.344], [6.462, 5.437, 3.637], [0.49, 3.714, 9.336], [5.401, 6.734, 1.31], [10.846, 1.064, 4.914], [9.087, 8.589, 10.294], [5.528, 4.747, 7.613], [8.362, 1.895, 1.07], [6.682, 14.22, 3.236], [4.258, 9.094, 7.906], [12.826, 8.734, 11.117], [3.892, 1.866, 9.835], [5.779, 6.725, 10.936], [12.4, 4.259, 10.21], [0.53, 3.83, 1.887], [0.667, 9.064, 13.808], [12.574, 10.847, 1.655], [1.204, 5.334, 7.094], [3.177, 2.778, 2.358], [7.373, 5.477, 13.178], [14.394, 7.792, 7.484], [2.957, 7.253, 2.686], [1.715, 5.969, 0.43], [7.777, 1.78, 9.15], [14.518, 2.438, 13.972], [10.769, 4.619, 14.633], [9.276, 4.127, 8.14], [1.087, 11.486, 9.077], [13.32, 4.326, 5.1], [6.933, 0.727, 6.568], [2.544, 13.771, 6.365]], "Te": [[8.545, 8.038, 13.731], [7.131, 2.063, 13.105], [3.715, 2.093, 7.073], [6.631, 10.802, 5.846], [1.169, 11.597, 2.862], [4.114, 12.916, 12.577], [0.568, 0.811, 5.096], [0.821, 8.242, 10.072], [13.438, 5.375, 12.591], [10.506, 11.528, 4.596], [11.099, 7.829, 1.989], [8.42, 3.232, 5.636], [6.697, 9.962, 2.31], [12.105, 2.826, 2.935], [13.284, 0.879, 11.073], [11.836, 6.88, 9.116], [6.399, 9.581, 10.479], [0.883, 14.436, 14.545], [11.01, 5.959, 5.717], [12.555, 13.815, 1.851], [3.534, 4.83, 4.285], [2.099, 8.992, 6.046], [4.429, 4.223, 0.273]]}}, "run_times": ["melt and quench on a learned NEP in LAMMPS, and an anneal on PET-MAD-S 1.6, 6 runs (100 atoms): 946 to 1,312 s each on 4 vCPUs (AMD EPYC).", "r²SCAN+rVV10 relaxation in VASP, 6 runs (100 atoms): 1,134 to 1,626 s each on 16 vCPUs (AMD EPYC).", "r²SCAN response to a field in VASP, 3 runs (100 atoms): 3,190 to 4,040 s each on 16 vCPUs (AMD EPYC).", "r²SCAN+rVV10 force constants in VASP, 2 runs (100 atoms): 555 to 939 s each on 16 vCPUs (AMD EPYC, Intel Xeon).", "r²SCAN+rVV10 elastic constants in VASP, 6 runs (100 atoms): 943 to 2,214 s each on 16 vCPUs (AMD EPYC, Intel Xeon).", "HSE06 levels in VASP, 4 runs (100 atoms): 159 to 350 s each on 16 vCPUs (AMD EPYC, Intel Xeon).", "r²SCAN optical spectrum in VASP, 4 runs (100 atoms): 521 to 1,042 s each on 16 vCPUs (AMD EPYC, Intel Xeon).", "r²SCAN response to a field in VASP, with no result: 139 s on 16 vCPUs (AMD EPYC)."]}